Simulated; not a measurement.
{"formula": "Li2CeTeO6", "space_group": "R-3", "property": "electric field gradients and quadrupole couplings", "method": {"name": "r²SCAN", "program": "dft", "known_error": "In our tests on 74 crystals, 83 quadrupole couplings of various elements lay typically 10% from the measured ones, and within 25% four times in five, though small ones can be far off."}, "notes": ["The gradients are for atoms at rest. Vzz is the tensor's principal value of largest size. A coupling is the size of eQVzz/h, for the isotope's tabulated quadrupole moment Q (Stone, IAEA, INDC(NDS)-0833, 2021).", "Spin–orbit coupling is left out, which can move the gradients at and beside Ce and Te. In our tests it moved some heavy elements' by next to nothing, and Bi's in Bi₂Se₃ by over half.", "The remaining notes are on the crystal's structure and ground state.", "The gap in r²SCAN is typically 20 to 30% too narrow, by our tests."], "structure": {"cell": {"a": 5.179, "c": 15.318}, "sites": [["Li", "6c", 0, 0, 0.2015], ["Ce", "3a", 0, 0, 0], ["Te", "3b", 0, 0, 0.5], ["O", "18f", 0.0165, 0.3717, 0.238]], "relaxed_in": "r²SCAN", "starting_structure": "a calculated one from the Alexandria database"}, "values": {"sites": {"Li": {"Vzz_1e21_V_per_m2": 0.167, "asymmetry": 0.0, "Vzz_axis": "along c", "isotope": "7Li", "quadrupole_coupling_size_MHz": 0.161, "highest_NQR_line_MHz": 0.081}, "Ce": {"Vzz_1e21_V_per_m2": -21.7, "asymmetry": 0.0}, "Te": {"Vzz_1e21_V_per_m2": 0.55, "asymmetry": 0.0}, "O": {"Vzz_1e21_V_per_m2": 10.6, "asymmetry": 0.12, "isotope": "17O", "quadrupole_coupling_size_MHz": 6.57, "highest_NQR_line_MHz": 1.97}}}, "ground_state": {"method": "r²SCAN", "program": "dft", "energy_above_hull_meV_per_atom": 30, "magnetic_order": "none"}, "run_times": {"this_property": ["r²SCAN single point with electric field gradients (10 atoms, 7×7×7 k-mesh): 11 s on 4 vCPUs (Intel Xeon)."]}}